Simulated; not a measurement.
{"formula": "Ag2Al2SeS3", "space_group": "C2", "property": "band gap", "method": {"name": "HSE06, without phonons or spin–orbit coupling, but for the values that name the coupling", "program": "dft", "known_error": "In our tests on 80 compounds of Cu or Ag, HSE06 missed the measured gap by 0.35 eV on average, and was usually too narrow."}, "notes": ["Coordinates of k are in the reciprocal axes of the conventional cell."], "structure": {"cell": {"a": 11.923, "b": 5.751, "c": 5.847, "beta": 118.54}, "sites": [["Ag", "4c", 0.134, 0, 0.8711], ["Al", "4c", 0.127, 0.5176, 0.3822], ["Se", "2a", 0, 0.2956, 0], ["S", "2b", 0, 0.7198, 0.5], ["S", "4c", 0.2508, 0.2668, 0.7026]], "relaxed_in": "r²SCAN", "starting_structure": "a calculated one from the Open Quantum Materials Database"}, "values": {"band_gap_eV": 2.92, "gap_type": "direct", "valence_top_at": "Γ", "conduction_bottom_at": "Γ", "least_direct_gap_eV": 2.92, "band_gap_with_spin_orbit_eV": 2.89}, "ground_state": {"method": "r²SCAN", "program": "dft", "energy_above_hull_meV_per_atom": 3, "band_gap_eV": 2.31, "magnetic_order": "none"}, "notes_on_the_results": {"notes": ["The valence bands are as high at a point near k = (0.56, 0, −0.6), to within 0.01 eV.", "The gap with spin–orbit coupling is HSE06's, less the 0.03 eV that the coupling takes from the gap in r²SCAN on this structure."]}, "run_times": {"this_property": ["HSE06 single point with band energies (8 atoms, 60 k-points, bands at 3 k-points): 89 s on 16 vCPUs (AMD EPYC).", "r²SCAN+SOC single point with band energies (8 atoms, 60 k-points, with a search for the band edges): 61 s on 16 vCPUs (AMD EPYC).", "Together these used 40 vCPU-minutes.", "Of these, the runs added for a study of the band edges with spin–orbit coupling used 16 vCPU-minutes."]}}